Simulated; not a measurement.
{"formula": "RhIrPt6", "space_group": "C2/m", "property": "magnetic ground state among collinear orders", "method": {"name": "r²SCAN", "program": "dft", "known_error": "On metals with no moment on V to Ni or in an f shell in our tests, it told rightly whether a magnet has a net moment or is an antiferromagnet in 4 of 7, gave moments to 7 of 18 that have no magnetic order, and made weak magnets' moments several times too large. Its competing phases and elements may have used any of our builds. Put on one zero, their energies agreed within 0.13 meV per atom in nine of ten, but about one magnetic run in fifty ended in another state."}, "notes": ["The moments are spins alone, and a site's is that within a sphere whose radius is about 0.4 of its atom's shortest bond.", "A label such as Pt1 counts that element's sites, in the structure's order.", "The values with spin–orbit coupling rest on a further run, with no atom moved and the spins started along c. All the others leave it out.", "The polarisation is averaged over about 0.1 eV.", "The magnetic orders were compared without spin–orbit coupling, which is strong on Rh, and can change which is lowest.", "r²SCAN can give a metal moments that are too large, or that the real one lacks, and can choose the wrong order."], "caution": "Some of these results are doubtful; see the notes after them.", "structure": {"cell": {"a": 8.769, "b": 3.911, "c": 7.81, "beta": 116.44}, "sites": [["Rh", "2a", 0, 0, 0], ["Ir", "2c", 0, 0, 0.5], ["Pt", "4i", 0.2498, 0, 0.3748], ["Pt", "4i", 0.2498, 0, 0.8752], ["Pt", "4i", 0.4996, 0, 0.2506]], "relaxed_in": "r²SCAN", "starting_structure": "a calculated one from the Alexandria database"}, "values": {"magnetic_order": "ferromagnetic", "kind_of_order_is_decided_in_this_method": true, "net_moment_μB_per_formula_unit": 2.59, "magnetisation_T": 0.25, "site_moments_μB": {"Rh": 0.87, "Ir": 0.39, "Pt1": 0.24, "Pt2": 0.31, "Pt3": 0.15}, "spin_polarisation_at_fermi_level_percent": 14, "with_spin_orbit": {"sizes_of_spin_moments_μB": {"Rh": 0.73, "Ir": 0.33, "Pt": {"from": 0.13, "to": 0.25}}, "net_spin_moment_μB_per_formula_unit": 2.14}, "without_it_on_the_same_k_points": {"sizes_of_spin_moments_μB": {"Rh": 0.88, "Ir": 0.4, "Pt": {"from": 0.15, "to": 0.3}}, "net_spin_moment_μB_per_formula_unit": 2.58}, "list_of_orders": [{"order": "parallel spins", "energy_meV_per_magnetic_atom": 0}, {"order": "spins opposed in none of the Rh–Rh pairs at 3.91 Å and all at 4.80 Å (0.2 μB on Rh, no moment on Ir and no moment on Pt)", "energy_meV_per_magnetic_atom": 52}, {"order": "spins opposed in all of the Rh–Rh pairs at 3.91 Å and half at 4.80 Å (0.2 μB on Rh, no moment on Ir and no moment on Pt)", "energy_meV_per_magnetic_atom": 53}, {"order": "no moments", "energy_meV_per_magnetic_atom": 53}]}, "ground_state": {"method": "r²SCAN", "program": "dft", "energy_above_hull_meV_per_atom": 35}, "notes_on_the_results": {"notes": ["By their coarse meshes of k-points, the list's energies can be several meV off.", "This is the lowest state found from 14 collinear starts. The list's distances and energies, per Rh, are from rougher runs with fewer k-points, on the structure relaxed from parallel spins. With the two compared states relaxed and with the full k-points, the best other state, which has no moments, lies 36 meV per Rh higher."]}}